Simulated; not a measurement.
{"formula": "MnGe2", "space_group": "C2/m", "property": "magnetocrystalline anisotropy and orbital moments", "method": {"name": "r²SCAN with spin–orbit coupling, in the projected form, by second variation, summed by tetrahedra", "program": "dft", "known_error": "On 20 ferromagnetic metals in our tests, given their measured structures and orders, it had the measured easy direction for 16 and the anisotropy constant within a factor of two for 10, but another order can reverse its sign. r²SCAN has no unique form for spins that can tilt. On 60 random magnets with small cells, in the DFT code but with smearing, older PAW data and coarser k-meshes, the spin–orbit part in its multicollinear form, which we trust less, differed from the projected form's by a median of 21%, and had the other sign for 6. In the projected form, second variation came within 10% of self-consistent runs for 56 of the 58 of those that had both."}, "notes": ["The anisotropy is for 0 K, and includes the dipolar energy. We haven't tested the orbital moments against measurements.", "An element's sites are numbered as they come in the structure.", "The remaining notes are on the crystal's structure and ground state.", "r²SCAN can give a metal moments that are too large, or that the real one lacks, and can choose the wrong order."], "caution": "The crystal's structure or ground state is in some doubt; see the notes after the results.", "structure": {"cell": {"a": 8.771, "b": 3.472, "c": 7.348, "beta": 119.4}, "sites": [["Mn", "4i", 0.1508, 0, 0.1886], ["Ge", "4i", 0.1624, 0, 0.5513], ["Ge", "4i", 0.4029, 0, 0.1029]], "relaxed_in": "r²SCAN", "starting_structure": "a calculated one from the Alexandria database"}, "values": {"anisotropy_constant_MJ_per_m3": 0.097, "anisotropy_energy_meV_per_magnetic_atom": 0.029, "easy_axis": "[103]", "hard_axis": "[1 0 0.15]", "direction_is_clear_of_the_k_point_error": true, "orbital_moments_μB": {"spins along [103]": {"Mn": 0.016, "Ge1": -0.002, "Ge2": -0.001}, "spins along b": {"Mn": 0.018, "Ge1": 0.0, "Ge2": -0.002}}}, "ground_state": {"method": "r²SCAN", "program": "dft", "energy_above_hull_meV_per_atom": 203, "magnetic_order": "antiferromagnetic"}, "notes_on_the_results": {"notes": ["In the calculated order, spins are parallel out to 3.47 Å, and opposed in all of the Mn–Mn pairs at 4.30 Å and in all at 4.38 Å. The real crystal's pattern can be another.", "Spin–orbit coupling is added to the collinear state by second variation. In r²SCAN the spin moments within atomic spheres are Mn ±2.96, Ge1 ±0.05, Ge2 ±0.09 μB.", "The easiest direction is [103]. Spins along b cost 0.0295 meV per magnetic atom more, and along [1 0 0.15], the hardest, 0.1249. The barrier between the first two is K = 0.097 MJ/m³, to within about 0.023 from the k-points and how they are summed.", "In meV per magnetic atom, the energy along b less that along [103] is made of +0.048 from spin–orbit coupling in second variation with smearing, +0.000 from removing the smearing and −0.018 from the dipolar fields between the atoms (without a sample's shape). Half the change in each element's spin–orbit energy is Mn +0.013, Ge +0.033. That splits what two elements cause together equally between them, and would add up to the first part if second order were exact.", "Orbital moments are means over a site's atoms, projected on orthogonalised (Löwdin) atomic orbitals, in second variation, and positive where parallel to the atom's spin.", "The dipolar part is summed over the spin density of the run without spin–orbit coupling. It leaves out each atom's field on itself, taking an atom to be all the points that lie nearest to it. With touching spheres as the atoms, it would be −0.019 meV per magnetic atom, in place of −0.018.", "In its projected form, r²SCAN sees the spin density only along the direction that is being tested, so a tilt of the spins away from that direction has no exchange field.", "The finest k-mesh has 2,200 points. The directions' energies are summed on it by tetrahedra, which have no smearing but converge more slowly with the k-mesh. The density, the spin and orbital moments and the elements' shares have a Gaussian smearing of 0.1 eV. The PAW data and the cutoff, of 528 eV, are the defaults of the DFT code.", "The remaining notes are on the crystal's structure and ground state.", "Another structure of this formula, one from the Materials Project in space group I4/mcm, lies 31 meV per atom below the crystal."]}, "run_times": {"this_property": ["r²SCAN single point (12 atoms, 275 k-points, spin-polarised): 25 s on 8 vCPUs (Intel Xeon).", "NumPy and SciPy, dipolar sum over the spin density: 4 s on 8 vCPUs (Intel Xeon).", "r²SCAN single point with force-theorem magnetic anisotropy, continued from the converged state (12 atoms, 275 k-points, 2,200-point k-mesh for the non-self-consistent bands, spin-polarised): 6.1 min on 8 vCPUs (Intel Xeon).", "Together these used 53 vCPU-minutes."]}}